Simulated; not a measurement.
{"formula": "K3TaF8", "space_group": "P6_3mc", "property": "core-level binding energy in X-ray photoemission", "of": {"line": "F 1s"}, "method": {"name": "HSE06 without the valence electrons' spin–orbit coupling, with a core electron taken out of one atom in a supercell of 96 atoms, and the valence electrons relaxed (ΔSCF)", "program": "dft", "known_error": "In our tests without moments, this calculation in HSE06 missed 25 measured lines of B to Ti by 0.45 eV on average, mostly on the low side."}, "notes": ["The hole leaves the supercell charged. The DFT code adds 0.81 eV for its periodic images, with the electrons' permittivity of 2.1 that it gives in r²SCAN.", "Counted from the valence band's top, an energy tells as much of that top as of the atom's charge, and a spectrum that is counted from the Fermi level would lie higher.", "The sites of F are numbered as the structure lists them, and a value without a site is the mean over its atoms.", "The energies are the calculation's own, with no measured line to set their scale. In the supercell, the DFT code's search for a lower state of the electrons was off. Satellites, vibrations and surfaces are left out.", "The remaining notes are on the crystal's structure and ground state.", "The gap of a halide in r²SCAN is typically 25 to 35% too narrow, by our tests."], "values": {"binding_energy_from_the_valence_band_top_eV": 681.19, "binding_energy_from_the_valence_band_top_by_site_eV": {"F1": 678.62, "F2": 681.45, "F3": 681.77, "F4": 681.37}, "counted_from": "the valence band's top"}, "structure": {"cell": {"a": 8.227, "c": 6.242}, "sites": [["K", "6c", 0.1542, 0.8458, 0], ["Ta", "2b", "1/3", "2/3", 0.4953], ["F", "2a", 0, 0, 0.258], ["F", "2b", "1/3", "2/3", 0.8099], ["F", "6c", 0.2008, 0.7992, 0.5733], ["F", "6c", 0.438, 0.562, 0.2889]], "relaxed_in": "r²SCAN", "starting_structure": "a measured one from the Crystallography Open Database"}, "ground_state": {"method": "r²SCAN", "program": "dft", "energy_above_hull_meV_per_atom": 0, "magnetic_order": "none"}, "notes_on_the_results": {"notes": ["The same calculation in plain r²SCAN gives a mean of 683.09 eV. Part of that difference is the core's own, and alike in all of the element's crystals."]}, "run_times": {"this_property": ["HSE06 single point (24 atoms, 12 k-points): 20 s on 16 vCPUs (AMD EPYC).", "r²SCAN DFPT permittivity and Born charges with their ground state (24 atoms, 36 k-points, further k-points of its own for the field's response): 14 s on 16 vCPUs (AMD EPYC).", "pydefect, image-charge correction: 2 s on 4 vCPUs (AMD EPYC).", "HSE06 ΔSCF core-level binding energy from a ground state and a spin-polarised core-hole run, 4 runs (96 atoms, 3 k-points): 18 to 25 min each on 32 vCPUs (AMD EPYC), summing to 84 min.", "r²SCAN single point (24 atoms, 12 k-points): 12 s on 4 vCPUs (AMD EPYC).", "r²SCAN ΔSCF core-level binding energy from a ground state and a spin-polarised core-hole run, 4 runs (96 atoms, 3 k-points): 87 s to 1.8 min each on 16 vCPUs (AMD EPYC), summing to 6.3 min.", "Together these used 47 vCPU-hours."]}}